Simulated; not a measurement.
{"formula": "Ca3ZnGa3Ge2", "space_group": "P-62m", "property": "Bader charges", "method": {"name": "r²SCAN, with Bader's analysis of the density", "program": "our DFT code", "known_error": "In our tests on over 100 crystals, our DFT code's and VASP's mean charges of an element differed by 0.01 e in the median, and by about 0.3 e at most, in perchlorates, where our DFT code's match a calculation with all the electrons."}, "notes": ["A Bader charge is not an oxidation state: in a salt it's usually smaller, and in an alloy it also counts how the atoms share the space.", "Our own script averages the atoms' charges, and gives any maximum of the density on a bond between two like atoms of a non-metal or metalloid to those atoms.", "Electrons between the atoms, as in an electride, count as an atom's unless the density has a maximum there."], "values": {"mean_charges_e": {"Ca": 1.34, "Zn": -0.46, "Ga": -0.3, "Ge": -1.34}, "mean_basin_volumes_Å3": {"Ca": 13.8, "Zn": 20.1, "Ga": 22.3, "Ge": 29.2}}, "structure": {"cell": {"a": 7.064, "c": 4.324}, "sites": [["Ca", "3f", 0.4167, 0, 0], ["Zn", "1a", 0, 0, 0], ["Ga", "3g", 0.7562, 0, 0.5], ["Ge", "2d", "1/3", "2/3", 0.5]], "relaxed_in": "r²SCAN", "starting_structure": "a calculated one from the Alexandria database"}, "ground_state": {"method": "r²SCAN", "program": "our DFT code", "energy_above_hull_meV_per_atom": 76, "magnetic_order": "none"}, "run_times": {"this_property": ["Our DFT code, r²SCAN single point with Bader charges (9 atoms, 588 k-points): 30 s on 4 vCPUs (AMD EPYC)."]}}